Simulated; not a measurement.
{"formula": "KAg5S3", "space_group": "P-62c", "property": "point defect", "of": {"defect": "interstitial S"}, "method": {"name": "r²SCAN supercell at one k-point, searched from several starting structures in PBEsol, corrected for its size, and set against HSE06's band edges", "program": "VASP 6.6.1, with our DFT code for the band edges and the permittivity, and pydefect 0.10.1 for the correction"}, "notes": ["Charges from 0 to −2 were calculated, in a supercell of 108 atoms whose images lie 13.4 Å apart. There, at one mean-value k-point, away from Γ, VASP relaxed ten defect structures with PBEsol, and then, with r²SCAN, the best at each charge that the defect held. A relaxation stops, often at its first step in the second functional, once it is predicted to gain under 4 meV more in the first or 8 meV in the second, and that gain is counted. One that runs out of steps may have up to 50 meV left. The size correction (after Kumagai and Oba) uses a static permittivity of 8.8 to 10.4 by axis.", "Aligned by the mean electrostatic potential, HSE06's valence-band top lies 0.45 eV below r²SCAN's, and its conduction-band bottom 0.03 eV below r²SCAN's, whose gap is 0.79 eV with the supercell's settings. Unless it is said below, a deep level stays put while those edges move, so its depth changes by that edge's shift.", "Only its likeliest places were calculated, so a lower one may have been missed. Only the nearest neighbours are listed, so longer bonds may be left out.", "The remaining notes are on the crystal's structure and ground state.", "r²SCAN puts Cu's and Ag's filled d levels too high, so such a compound's gap is typically 0.6 to 1.1 eV too narrow, and can close."], "caution": "Some of these results are doubtful; see the notes after them.", "values": {"host_band_gap_eV": 1.21, "stable_charges": [0], "further_charges_may_be_stable": true, "transition_levels": [], "formation_energy_with_fermi_level_at_valence_band_top_eV": {"0": 0.83, "-1": 2.94}, "formation_energy_with_fermi_level_in_mid_gap_eV": 0.83, "growth_for_these_energies": {"favours_the_defect": "most", "chemical_potentials_from_elements_at_0_K_eV": {"S": 0.0}, "in_equilibrium_with": ["elemental S"]}, "opposite_growth": {"chemical_potentials_from_elements_at_0_K_eV": {"S": -0.61}, "in_equilibrium_with": ["elemental Ag", "solid K₂Ag₄S₃ from the Materials Project"], "adds_to_formation_energy_eV": 0.61}}, "structure": {"cell": {"a": 13.358, "c": 7.929}, "sites": [["K", "2a", 0, 0, 0], ["K", "4f", "1/3", "2/3", 0.0006], ["Ag", "6g", 0.475, 0, 0], ["Ag", "6h", 0.3085, 0.0036, 0.25], ["Ag", "6h", 0.3574, 0.3579, 0.25], ["Ag", "12i", 0.1541, 0.8208, 0.0004], ["S", "6h", 0.0895, 0.8728, 0.25], ["S", "6h", 0.1167, 0.5397, 0.25], ["S", "6h", 0.449, 0.2239, 0.25]], "relaxed_in": "r²SCAN", "starting_structure": "a measured one from the Crystallography Open Database"}, "ground_state": {"method": "r²SCAN", "program": "our DFT code", "energy_above_hull_meV_per_atom": 0, "magnetic_order": "none"}, "notes_on_the_results": {"notes": ["The defect is neutral at every Fermi level, with no level in the gap.", "At a charge of 0, it has 1 S at 2.15 Å and 1 Ag at 2.36 Å, and one S atom has moved 0.7 Å away from it.", "No run was made at a positive charge, since the search stops where PBEsol shows no level of the defect's own for more holes, so such a state isn't ruled out.", "With the Fermi level at the valence-band top, the formation energy is 4.39 eV at a charge of −2. By these runs that charge is never stable, and in a larger cell the defect may not keep it."], "on_the_method": {"known_error": "This sort of defect wasn't checked systematically, but donors' levels deeper than 0.1 eV were 0.4 eV from measured ones on average, and anion vacancies' 0.6 eV; formation energies were 0.5 eV off for Schottky and Frenkel pairs, nearly all in halides, and a like calculation of neutral oxygen vacancies was 0.8 eV off."}}, "run_times": {"this_property": ["Our DFT code, r²SCAN single point (54 atoms, 12 k-points): 67 s on 4 vCPUs (Intel Xeon).", "Our DFT code, HSE06 single point, 2 runs (54 atoms, 12 k-points): 7.3 to 8.2 min each on 32 vCPUs (Intel Xeon).", "Our DFT code, r²SCAN single point with band energies (54 atoms, 36 k-points, bands at 4 k-points): 53 s on 16 vCPUs (Intel Xeon).", "Our DFT code, r²SCAN DFPT Γ-point phonons, permittivity and Born charges with their ground state (54 atoms, 36 k-points, 96-point k-mesh for the density and further k-points of its own for the field's response): 31 min on 16 vCPUs (Intel Xeon).", "pydefect, finite-size charge corrections, 7 runs: 2 to 4 s each on 4 vCPUs (AMD EPYC), summing to 21 s.", "Its runs, timed or not, include those on the perfect crystal, and any on an element, but not those behind its hull of competing phases."]}}